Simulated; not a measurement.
{"property": "charge levels of a point defect", "host": "wurtzite ZnO", "formula": "ZnO", "space_group": "P6_3mc", "defect": "an interstitial Zn", "symbol": "Zn_i", "method": "The defects' values and the gaps are calculated by DFT, and not measured. The main ones are the hybrid HSE06's, with PBE0's and r²SCAN's beside them where those were obtained. The program is the DFT code, a plane-wave PAW code, at 420 eV, with one mean-value k-point in each supercell. In every functional the cell is held at r²SCAN's lattice, and the host's sites and the distances between them are r²SCAN's. At each charge r²SCAN relaxed many starts in the small cell (sites, bonds made or broken, spins and random moves), and the best of those in the main cell. HSE06 then relaxed the best few at the charges that might be stable, with further starts where a carrier might settle on one atom. PBE0, whose gap is wider, relaxed HSE06's lowest states again. Charged cells have Kumagai and Oba's correction (Phys. Rev. B 89, 195205), by our own code, with the static permittivity. Band edges are the perfect crystal's in the same functional, a hybrid's from a coarse mesh plus r²SCAN's change to a fine one, and they aren't shifted to the measured gap. As a check of the size, r²SCAN's lowest structures were relaxed again in the large cell. There is no spin–orbit coupling, dispersion term or vibrational energy. Each run's spin is collinear and fixed. Open shells with no net spin were tried only on dangling bonds in a covalent crystal, or where some moments had turned over by themselves. Holes on separate anions were mostly tried only with parallel spins, so their net spin is undecided.", "known_error": "Against 60 measured levels of pairs, most of them in Si and none a deep one in an oxide, this method's HSE06 missed by 0.09 eV on average and by at most 0.42, so close levels or spins may be in the wrong order, and 14 of the 60 came out metastable or at or beyond a band's edge. Against 18 measured binding energies HSE06 missed by 0.21 eV on average and by at most 0.74, nearly always binding too strongly. Other functionals' values weren't checked against measurements. Levels in wide-gap oxides and nitrides are probably less sure, since they move with the share of exact exchange. The large cell moved about 95% of r²SCAN's levels and bindings by 0.09 eV or less, though it tends to move a layered host's further. Searching 61 defects again, with three times the random moves, found a lower state in HSE06 for 5 of them, by 0.2 to 0.5 eV, and at 7 of 183 stable charges.", "definitions": "Each charge has the lowest sites, shape and spin that were found for it, so a level may join states on unlike sites. Levels are thermodynamic. Stable charges, structures and unlabelled values are HSE06's. A level at or just beyond an edge is of a localised state, and may lie inside the real gap, above all where HSE06's is too narrow. Another functional's values are for the same charges, from its own valence band, and may lie outside its own gap. They're left out where no such state was obtained in it, or its lowest isn't counted. A state isn't counted if a carrier has over 30% of its weight spread on the far half of the atoms, so shallow, hydrogen-like levels are missing, and such a donor or acceptor shows as charged across the gap. Nor is one in which the host breaks down at an extreme charge, by joining its anions with more holes than the parts bring or by further atoms leaving their sites, though most that have a milder charge's shape do count, as do most pairs with v_O at +2. Such states weren't searched in full. A state's energy is its cell's less the perfect cell's, with its electrons exchanged at the valence band's top and no reservoir for its atoms. Its nearest atoms are in Å from its middle. An atom's moment is the spin in its share of the cell, which can be a neighbour's dangling bond's. A small v is a vacancy.", "notes_with_values_in_HSE06_unless_they_name_another_method": [], "band_gap_eV": {"HSE06": 2.53, "PBE0": 3.21, "r2SCAN": 1.24}, "stable_charges_in_HSE06": [2], "charge_transition_levels": [], "states": [{"method": "HSE06", "charge": 2, "stable_for_fermi_levels_eV": [0.0, 2.53], "net_spin_μB": 0, "structure": "One Zn lies between the sites, with 6 O at 2.02 to 2.33 Å and 6 Zn at 2.42 to 2.68 Å.", "energy_eV": {"HSE06": -3320.614}, "of_which_Kumagai_Oba_correction_eV": 0.959, "nearest_atoms": ["Zn 0.00 0.00 0.00", "O 0.00 1.78 0.96", "O -1.54 -0.89 0.96", "O 1.54 -0.89 0.96", "O 0.00 -1.77 -1.50", "O 1.54 0.89 -1.50", "O -1.54 0.89 -1.50", "Zn 1.85 -1.07 -1.15", "Zn -0.01 2.13 -1.15", "Zn -1.85 -1.06 -1.15", "Zn 0.00 -2.00 1.78", "Zn 1.72 0.99 1.79", "Zn -1.72 0.99 1.79"], "next_state_found": {"method": "HSE06", "higher_by_eV": {"HSE06": 0.04}, "net_spin_μB": 0, "structure": "One Zn lies between the sites, with 5 O at 1.92 to 2.19 Å and 5 Zn at 2.50 to 2.65 Å. Of the host's other atoms, these have drawn together: Zn–O from 3.23 to 2.21 Å and Zn–Zn from 3.21 to 2.67 Å. Of the host's other atoms, these have drawn apart: Zn–O from 1.98 to 3.02 Å."}}], "search": {"charges_tried": [0, 1, 2], "r2SCAN_relaxations_in_the_small_cell": 208, "r2SCAN_relaxations_in_the_main_cell": 7, "HSE06_relaxations": 2}, "host_crystal": {"lattice": "relaxed in r²SCAN", "primitive_cell_Å": ["3.2351 0.0000 0.0000", "-1.6176 2.8017 0.0000", "0.0000 0.0000 5.2112"], "atoms_Å": ["Zn 0.0000 1.8678 5.2096", "Zn 1.6176 0.9339 2.6040", "O 0.0000 1.8678 1.9767", "O 1.6176 0.9339 4.5823"], "static_permittivity_in_r2SCAN_xx_yy_zz": [8.8, 8.8, 9.7], "supercells": {"small": {"atoms": 72, "nearest_image_Å": 10}, "main": {"atoms": 140, "nearest_image_Å": 12.4, "matrix": [[2, 4, -1], [1, -3, -1], [-4, -3, -1]], "k_point": [0.23, -0.23, 0.25]}, "large": {"atoms": 280, "nearest_image_Å": 16}}}, "run_times": ["search of many r²SCAN relaxations, four at a time, in the small cell, 3 runs (73 atoms): 489 to 1,074 s each on 16 vCPUs (AMD EPYC).", "r²SCAN relaxation, in the main cell, 8 runs: 40 to 176 s each on 8 vCPUs (AMD EPYC).", "HSE06 band edges, in the primitive cell (4 atoms): 8 s on 32 vCPUs (AMD EPYC).", "r²SCAN band edges, in the primitive cell, 2 runs (4 atoms): 5 to 10 s each on 32 vCPUs (AMD EPYC).", "HSE06 relaxation, in the main cell, 3 runs: 5 to 6 s each on one H100.", "r²SCAN relaxation, in the large cell: 57 s on 32 vCPUs (AMD EPYC).", "r²SCAN relaxation, in the large cell: 6 s on one H100.", "PBE0 relaxation, in the main cell, 2 runs: 5 s each on one H100.", "PBE0 band edges, in the primitive cell (4 atoms): 7 s on 32 vCPUs (AMD EPYC)."]}